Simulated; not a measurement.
{"step": "CH3CHCH2* → CH3CHCH* + H*", "face": "ScSi(010)", "about": "Part of a network of reactions for the thermal atomic layer deposition of ScSi on itself. The slab was cut from the crystal at rev-vdW-DF2's lattice (a = 3.975, b = 9.870, c = 3.658 Å), and is 7.6 Å thick, with its lowest 50% of atoms held and Sc and Si outermost. In rev-vdW-DF2 it had the lowest surface energy of 26 endings of 9 low-index faces that aren't polar, each in its smallest cell, at chemical potentials midway between those of the film's equilibria with its two neighbouring solids. In rev-vdW-DF2's tests of this slab with Cl, CO and an adatom, a finer k-mesh than the energies' moved an energy of adsorption by up to 0.01 eV (0.6%), a wider cell (where the site was the same) by 0.007 eV (0.3%), and more held layers by 0.02 eV (1.1%), where the percentages are of those energies' mean size. Its low work function can bring the program's warning of density in the vacuum, but 7.5 Å more vacuum moved the energies of HN(CH₃)₂, CH₃ and Br by at most 0.001 eV (0.1% of their binding).", "method": "Plane-wave PAW DFT in our DFT code. rev-vdW-DF2 made the structures and vibrations, from starts that learned potentials proposed, and r²SCAN+rVV10, optB88-vdW and RPBE are single points on those structures. optB88-vdW is close kin to rev-vdW-DF2, so their agreement shows little, and RPBE has no dispersion, so it binds large fragments too weakly. A star marks what is adsorbed. Each fragment is alone in its cell on a clean face, where a film that grows is crowded and rough. Energies are electronic, with no zero-point energy unless they say so. The slab is Sc32Si32, with its lowest 32 atoms held, in a cell of 1.16 nm² by 25 Å, with a dipole correction. Its k-mesh is 2×2 shifted for structures and 3×3 for energies, which are extrapolated from a Gaussian smearing of 0.2 eV. Each energy had a search for lower electronic states. rev-vdW-DF2's also tested for a magnet, and the other methods have spin only where it found one. Wavenumbers are with the slab held still, so by the reduced mass the stretch of a bond to one of its atoms is too low, by up to about half where that atom is much the lighter. Reactants and products are each at their lowest found, and apart, from runs that aren't among those timed here. Free molecules and solids were relaxed in rev-vdW-DF2 too, in cells and meshes of their own, and each method has one cutoff for them and the slab. Atoms count as bonded within 1.22 times the sum of their covalent radii plus 0.1 Å, and hollows of different stacking aren't told apart.", "search": "The learned potential PET-MAD began 18 scans and 40 guesses with the bonds half made, and refined the lowest, which it also tried at 24 other places. Another learned potential climbed from 32 copies of the lowest tops. DFT tried 3 of the lowest paths, and a lower one may exist. Moves between sites and conformers are taken to be faster than the step. One calculator jumped between all these structures, which is the likely cause of any warning on its trajectory's energy.", "known_errors": ["Against 15 barriers of small molecules on Ru, Rh, Ir and NiAl, derived from measurements (three are those of functionals that match molecular beams, one of them RPBE), the mean absolute error was 0.41 eV (46% of the mean size) in rev-vdW-DF2, 0.50 (55%) in r²SCAN+rVV10, 0.35 (39%) in optB88-vdW and 0.16 (18%) in RPBE. On average rev-vdW-DF2 put the 7 from the gas 0.56 eV (77%) too low, the 5 splittings on the surface 0.29 eV (31%) too low and the 3 recombinations 0.28 eV (22%) too high. In rev-vdW-DF2, 29 differences between them of over 0.2 eV (0.87 on average) were 58% off, and 86% had the right sign. So rev-vdW-DF2 missed our pass mark (0.2 eV and 25%, with differences under 50% off and 85% right in sign). RPBE met it. Trends between faces are barely tested. No measured case had a halogen, a precursor or a large ligand, or was on Mo or a silicide.", "A random 162 steps were searched again on PET-MAD alone, about three times as hard and from another seed. In rev-vdW-DF2 its top was over 0.1 eV lower (about 14% of a typical barrier) in 24, and that much higher in 11. Only 10 of the lower ones were converged saddles that lead to the products, and those were at most 0.5 eV lower.", "As a test of the program alone, VASP made r²SCAN+rVV10 single points on the same structures for 1099 steps of smaller fragments without spin. Its barriers differed from our DFT code's by a mean 0.004 eV (0.6% of their mean size), and by at most 0.03."], "outcome": "The top is a saddle that was converged on DFT's forces, with a negative curvature along its mode. DFT relaxations from its two sides gave the structures before and after it. Those could stop at 0.05 eV/Å, so either may be a shelf and no true minimum.", "top_above_the_reactants_eV": {"rev-vdW-DF2": 0.83, "r²SCAN+rVV10": 0.92, "optB88-vdW": 0.83, "RPBE": 0.75, "range": "0.17 eV, 20% of their mean size (0.09 eV without RPBE)"}, "top_above_the_free_molecule_eV": {"rev-vdW-DF2": 0.02, "r²SCAN+rVV10": 0.02, "optB88-vdW": -0.04, "RPBE": 0.72, "range": "0.76 eV, 380% of their mean size (0.06 eV without RPBE)", "signs": "differ, but only by RPBE's"}, "reaction_energy_eV": {"rev-vdW-DF2": -0.01, "r²SCAN+rVV10": -0.01, "optB88-vdW": -0.06, "RPBE": -0.17, "range": "0.16 eV, of values near zero (0.05 eV without RPBE)", "signs": "too near zero to tell"}, "rates": {"about": "By transition-state theory, at kT/h over the highest in free energy of the top and the two sides, with no tunnelling, diffusion or count of equivalent paths. Where two fragments meet, a constant is per site, and is to be multiplied by both coverages. The adsorbate's atoms vibrate harmonically on a rigid slab, with imaginary modes and those under 50 cm⁻¹ raised to that, which understates the entropy of what is loosely bound.", "°C": [200, 300, 400], "forward": {"rev-vdW-DF2_zero_point_change_to_the_top_eV": -0.15, "rev-vdW-DF2_prefactor_over_the_top_at_300_°C_per_s": "3.1e+13", "log10_rate_constant_per_s": {"rev-vdW-DF2": [6.2, 7.5, 8.5], "r²SCAN+rVV10": [5.2, 6.7, 7.8], "optB88-vdW": [6.2, 7.5, 8.5], "RPBE": [7.1, 8.2, 9.1], "range": [1.9, 1.5, 1.3], "range_without_RPBE": [1.0, 0.8, 0.7]}}, "backward": {"rev-vdW-DF2_zero_point_change_to_the_top_eV": -0.04, "rev-vdW-DF2_prefactor_over_the_top_at_300_°C_per_s": "7.4e+12", "log10_rate_constant_per_s": {"rev-vdW-DF2": [4.3, 5.9, 6.9], "r²SCAN+rVV10": [3.4, 5.1, 6.3], "optB88-vdW": [3.8, 5.4, 6.6], "RPBE": [3.5, 5.2, 6.4], "range": [0.9, 0.8, 0.6], "range_without_RPBE": [0.9, 0.8, 0.6]}}, "from_the_gas": {"about": "Of an ideal gas that is trapped at every collision, and then either leaves or takes this step, on 15 sites a nm².", "collisions_per_site_and_s_at_10_Pa": [12000.0, 11000.0, 10000.0], "log10_chance_per_collision": {"rev-vdW-DF2": [-2.4, -2.5, -2.6], "r²SCAN+rVV10": [-2.3, -2.5, -2.6], "optB88-vdW": [-1.7, -2.0, -2.1], "RPBE": [-9.8, -8.7, -7.8], "range": [8.1, 6.7, 5.7], "range_without_RPBE": [0.7, 0.5, 0.5]}}}, "in_rev-vdW-DF2": {"apart": {"CH3CHCH2*": "C to 1 Sc (×2); C to 2 Sc; H to 1 Sc", "CH3CHCH*": "C to 2 Sc; C to 1 Sc", "H*": "H to 2 Sc"}, "along_the_path": {"before": {"eV_against_the_top_on_the_structures_mesh": -0.81, "parting_C1–H3_Å": 1.12, "bonded": "C to 2 Sc; C to 1 Sc"}, "top": {"eV_against_the_top_on_the_structures_mesh": 0.0, "parting_C1–H3_Å": 1.86, "bonded": "C to 2 Sc; H to 1 Sc (×2); C to 1 Sc"}, "after": {"eV_against_the_top_on_the_structures_mesh": -0.41, "parting_C1–H3_Å": 2.95, "bonded": "C to 2 Sc; H to 2 Sc; C to 1 Sc; H to 1 Sc"}}, "at_the_top": {"bonds_to_the_slab_Å": {"C1–Sc(s)": [2.25, 2.43], "H3–Sc(s)": [1.95], "C4–Sc(s)": [2.41], "H5–Sc(s)": [2.22]}, "own_bonds_Å": {"C1–H2": 1.12, "C1–C4": 1.37, "C4–H5": 1.12, "C4–C6": 1.51, "C6–H7": 1.1, "C6–H8": 1.1, "C6–H9": 1.11}, "bader_charge_e": -1.17, "bader_charges_e": {"C1": -0.46, "H2": -0.02, "H3": -0.42, "C4": -0.22, "H5": -0.07, "C6": 0.04, "H7": -0.01, "H8": -0.0, "H9": -0.01}, "work_function_eV": {"clean": 2.93, "with_it": 3.27}, "d_band_centre_of_the_bonded_atoms_when_clean_eV": 1.38, "largest_move_of_a_slab_atom_Å": 0.31, "wavenumbers_cm-1": "698i 51 96 131 175 225 254 320 491 532 712 874 928 988 1013 1144 1192 1283 1350 1426 1430 1492 2713 2820 2900 2960 3003", "structure_Å": "C1 0.00 0.00 1.88; H2 -0.96 0.06 2.45; H3 0.08 -1.84 1.66; C4 1.04 0.64 2.51; H5 2.06 0.53 2.05; C6 1.10 1.13 3.93; H7 1.71 2.04 4.03; H8 0.09 1.36 4.30; H9 1.53 0.37 4.60; Sc(s) 1.13 1.35 0.21; Sc(s) -1.02 -1.12 0.22"}}, "notes": ["No barrier was sought between the gas and its adsorbed state."], "run_times": ["a search for a fragment's poses with the learned potential PET-MAD (73 atoms): 530 s on 16 vCPUs (Intel Xeon).", "a search for a step's saddles with the learned potential PET-MAD (73 atoms): 553 s on 16 vCPUs (AMD EPYC).", "rev-vdW-DF2 search for a saddle and its ends in our DFT code, with the learned potential PET-MAD choosing the steps (73 atoms): 1,708 s on 16 vCPUs (Intel Xeon).", "rev-vdW-DF2 relaxation of a slab in our DFT code (64 atoms): 66 s on 16 vCPUs (Intel Xeon).", "rev-vdW-DF2 single point on a slab in our DFT code, with a search for lower electronic states, 3 runs (64 to 73 atoms): 26 to 469 s each on 16 vCPUs (AMD EPYC, Intel Xeon).", "r²SCAN+rVV10 single point on a slab in our DFT code, with a search for lower electronic states, 2 runs (64 to 73 atoms): 99 to 178 s each on 16 vCPUs (AMD EPYC).", "optB88-vdW single point on a slab in our DFT code, with a search for lower electronic states, 2 runs (64 to 73 atoms): 34 to 47 s each on 16 vCPUs (AMD EPYC).", "RPBE single point on a slab in our DFT code, with a search for lower electronic states, 2 runs (64 to 73 atoms): 48 to 60 s each on 16 vCPUs (Intel Xeon).", "searches for saddles and their ends with a learned potential, and not DFT (73 atoms): 19 s on one shared H100.", "rev-vdW-DF2 force constants of an adsorbate by finite differences in our DFT code, 2 runs (73 atoms): 398 to 657 s each on 16 vCPUs (AMD EPYC, Intel Xeon)."]}